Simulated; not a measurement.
{"formula": "TlHgO", "space_group": "C2/m", "property": "relaxed structure and formation energy", "method": {"name": "r²SCAN+rVV10", "program": "our DFT code", "known_error": "On layered crystals in our tests, it missed measured formation enthalpies by 0.08 eV per atom and volumes by 1.9% on average. Its competing phases and elements may have used any of our builds. Put on one zero, their energies agreed within 0.13 meV per atom in nine of ten, but about one magnetic run in fifty ended in another state."}, "notes": ["A learned potential took the relaxation's first steps, and DFT finished it. No distortion of lower symmetry was looked for, except any that an order of spins or orbitals brings, so the crystal may be unstable against one.", "The values with spin–orbit coupling rest on a further run, with no atom moved. All the others leave it out. In our tests on six compounds, our DFT code and VASP differed by 0.01 eV per atom on average in the coupling's effect on the formation energy.", "The hull is built from a list of measured and predicted phases of these elements, in the same method. Most of those were relaxed by a learned potential and then loosely by DFT, which in a few left the potential's cell as it was.", "Without spin–orbit coupling, which lowers free atoms of Tl, Pb, Bi and Po, the cohesive energy is too high.", "The formation energy is relative to hcp Tl, solid Hg and O₂ molecules.", "Our list of phases has no other structure of this formula, so none was compared."], "caution": "Some of these results are doubtful; see the notes after them.", "structure": {"cell": {"a": 14.622, "b": 3.594, "c": 5.257, "beta": 91.54}, "sites": [["Tl", "4i", 0.1858, 0, 0.2461], ["Hg", "4i", 0.4355, 0, 0.3304], ["O", "4i", 0.3348, 0, 0.0532]], "relaxed_in": "r²SCAN+rVV10", "before_relaxation": {"source": "a calculated one from the Open Quantum Materials Database", "space_group": "C2/m", "cell": {"a": 15.12, "b": 3.674, "c": 5.39, "beta": 92.79}, "sites": [["Tl", "4i", 0.1856, 0, 0.2359], ["Hg", "4i", 0.4331, 0, 0.3388], ["O", "4i", 0.3328, 0, 0.0618]]}}, "values": {"formation_energy_eV_per_atom": -0.501, "energy_above_hull_meV_per_atom": 33, "cohesive_energy_eV_per_atom": 2.48, "band_gap_eV": 0.71, "gap_is_direct": false, "least_direct_gap_eV": 1.3, "density_g_per_cm3": 10.12, "volume_Å3_per_atom": 23.02, "magnetic_order": "none", "formation_energy_with_spin_orbit_eV_per_atom": -0.472, "band_gap_with_spin_orbit_eV": 0.68, "least_direct_gap_with_spin_orbit_eV": 1.27, "dimensions_of_bonding": 2, "is_polar": false, "nearest_neighbours_Å": {"Hg–O": 2.04, "Tl–O": 2.4}, "neighbours": {"Tl": "3 O (2 at 2.40 and 1 at 2.43 Å) [distorted TlO₃ trigonal pyramid]", "Hg": "1 O at 2.04 Å and 1 Hg at 2.56 Å (O–Hg–Hg 179°)", "O": "1 Hg at 2.04 Å and 3 Tl (2 at 2.40 and 1 at 2.43 Å) [OHgTl₃ tetrahedron, angles 97 to 123°]"}, "shortest_distances_of_other_pairs_Å": {"Tl–Hg": 3.4, "Tl–Tl": 3.59}, "lowest_mixture_of_other_formulas": [{"formula": "Tl2HgO2", "space_group": "C2/m", "share_of_atoms": 0.833, "formation_energy_eV_per_atom": -0.641, "structure_is_by_analogy": true}, {"formula": "Hg", "share_of_atoms": 0.167}], "energy_above_that_mixture_meV_per_atom": 33}, "notes_on_the_results": {"notes": ["Through its 3 O, Tl shares edges with 2 Tl, and corners with 2 Tl (Tl–O–Tl 97°). That count leaves out Hg.", "The strongest bonds, judged by their lengths, form layers, and the shortest contact between those is Tl–Hg at 3.40 Å.", "No moments survive from a start with parallel spins.", "The band gap is indirect, from a point near k = (1, 0.26, 0) to the zone-boundary point k = (0.5, 0.5, 0). The least direct gap lies at a point near k = (0.35, 0.46, 0.03). Here k is in the reciprocal axes of the conventional cell.", "At its size, the gap in r²SCAN+rVV10 is typically 20 to 40% too narrow, by our tests, and can be under half the real one."]}, "run_times": {"relaxation_and_ground_state": ["The learned potential PET-MAD, first guess at the structure, which DFT may not use (6 atoms): 11 s on 4 vCPUs (AMD EPYC).", "Our DFT code, r²SCAN+rVV10 single point, 2 runs (6 atoms): 13 s (135 k-points) and 15 s (80 k-points, spin-polarised) on 4 vCPUs (Intel Xeon).", "Our DFT code, r²SCAN+rVV10 relaxation (6 atoms, 80 k-points, 10 steps): 14 s on 4 vCPUs (AMD EPYC).", "Our DFT code, r²SCAN+rVV10 relaxation, 2 runs (6 atoms): 7 s (144 k-points, 7 steps) and 9 s (288 k-points, 4 steps) on 16 vCPUs.", "Our DFT code, r²SCAN+rVV10 single point with band energies (6 atoms, 162 k-points, bands at 242 k-points): 8 s on 16 vCPUs (AMD EPYC).", "Our DFT code, r²SCAN+rVV10 single point with band energies, 3 runs (6 atoms, 162 k-points): from 11 s (bands at 17 k-points) to 16 s (bands at 30 k-points) on 4 vCPUs, summing to 41 s.", "Our DFT code, r²SCAN+rVV10+SOC single point with band energies (6 atoms, 135 k-points, bands at 12 k-points): 7 s on 16 vCPUs (AMD EPYC).", "Together these used 15 vCPU-minutes."]}}